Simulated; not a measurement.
{"formula": "Sr3NiPtO6", "space_group": "R-3c", "property": "shifts of the vibrations at Γ with pressure", "method": {"name": "harmonic modes at Γ, from force constants by displacements in r²SCAN+U, in cells with 2% less and more volume, with the shape and atoms relaxed, in the same magnetic order", "program": "The DFT code, with our own scripts for the modes and their slopes", "known_error": "We haven't tested a magnet's slopes against measurement, but in 14 insulators without moments, half of 62 measured slopes, all under 10 cm⁻¹ per GPa, were met within 0.4."}, "notes": ["A Grüneisen parameter is −d ln ν/d ln V, and a slope is that times the frequency over the bulk modulus, both at zero pressure and 0 K.", "In our tests, two codes' Grüneisen parameters differed by up to 0.15 for lines above 170 cm⁻¹, and mostly by up to 0.4 for those from 90 to 150, and none under 90 was compared. For a line near 90 cm⁻¹ that pressure softens fast, they were −5.9 and −4.4.", "Polar modes are taken at their transverse frequencies.", "The values leave out spin–orbit coupling.", "The remaining notes are on the crystal's structure and ground state.", "In our tests on oxides of divalent Mn or Ni, the gap in r²SCAN with a U was mostly too narrow, by up to 1.8 eV.", "With spin–orbit coupling a gap in r²SCAN+U is usually too narrow, so it needn't be nearer the real one than the gap without.", "r²SCAN+U can choose the wrong magnetic order, or give one to a crystal that really has none."], "caution": "The crystal's structure or ground state is in some doubt; see the notes after the results.", "values": {"highest_mode_slope_cm-1_per_GPa": 4.7, "highest_mode_gruneisen_parameter": 0.89, "least_gruneisen_parameter_of_modes_from_50_cm-1": 0.74, "modes": [{"frequency_cm-1": 113, "symmetry": "Eg", "allowed_in": "Raman", "gruneisen_parameter": 2.5, "slope_cm-1_per_GPa": 2.3, "kinetic_energy_and_motion": "Sr 58%, Ni 39%"}, {"frequency_cm-1": 114, "symmetry": "A2g", "allowed_in": "neither Raman nor infrared", "gruneisen_parameter": 2.0, "slope_cm-1_per_GPa": 1.9, "kinetic_energy_and_motion": "Sr 95%"}, {"frequency_cm-1": 114, "symmetry": "A2u", "allowed_in": "infrared", "gruneisen_parameter": 2.2, "slope_cm-1_per_GPa": 2.1, "kinetic_energy_and_motion": "Sr 61%, Pt 22%"}, {"frequency_cm-1": 118, "symmetry": "Eu", "allowed_in": "infrared", "gruneisen_parameter": 1.9, "slope_cm-1_per_GPa": 1.9, "kinetic_energy_and_motion": "Sr 97%"}, {"frequency_cm-1": 119, "symmetry": "A1g", "allowed_in": "Raman", "gruneisen_parameter": 2.3, "slope_cm-1_per_GPa": 2.3, "kinetic_energy_and_motion": "Sr 99%"}, {"frequency_cm-1": 128, "symmetry": "Eu", "allowed_in": "infrared", "gruneisen_parameter": 1.0, "slope_cm-1_per_GPa": 1.1, "kinetic_energy_and_motion": "Pt 76%"}, {"frequency_cm-1": 130, "symmetry": "Eg", "allowed_in": "Raman", "gruneisen_parameter": 1.2, "slope_cm-1_per_GPa": 1.3, "kinetic_energy_and_motion": "Sr 73%, Ni 24%"}, {"frequency_cm-1": 133, "symmetry": "A2u", "allowed_in": "infrared", "gruneisen_parameter": 3.0, "slope_cm-1_per_GPa": 3.3, "kinetic_energy_and_motion": "Sr 87%"}, {"frequency_cm-1": 142, "symmetry": "Eu", "allowed_in": "infrared", "gruneisen_parameter": 2.1, "slope_cm-1_per_GPa": 2.5, "kinetic_energy_and_motion": "Ni 65%, Pt 25%"}, {"frequency_cm-1": 155, "symmetry": "A1u", "allowed_in": "neither Raman nor infrared", "gruneisen_parameter": 1.1, "slope_cm-1_per_GPa": 1.4, "kinetic_energy_and_motion": "Sr 53%, Pt 39%"}, {"frequency_cm-1": 166, "symmetry": "Eg", "allowed_in": "Raman", "gruneisen_parameter": 2.0, "slope_cm-1_per_GPa": 2.7, "kinetic_energy_and_motion": "Sr 86%"}, {"frequency_cm-1": 167, "symmetry": "Eu", "allowed_in": "infrared", "gruneisen_parameter": 2.1, "slope_cm-1_per_GPa": 2.9, "kinetic_energy_and_motion": "Sr 59%, Ni 22%"}, {"frequency_cm-1": 169, "symmetry": "A2g", "allowed_in": "neither Raman nor infrared", "gruneisen_parameter": 2.5, "slope_cm-1_per_GPa": 3.5, "kinetic_energy_and_motion": "Sr 68%, Ni 28%"}, {"frequency_cm-1": 187, "symmetry": "Eg", "allowed_in": "Raman", "gruneisen_parameter": 2.76, "slope_cm-1_per_GPa": 4.2, "kinetic_energy_and_motion": "O 58%, Sr 36%"}, {"frequency_cm-1": 187, "symmetry": "Eu", "allowed_in": "infrared", "gruneisen_parameter": 2.25, "slope_cm-1_per_GPa": 3.5, "kinetic_energy_and_motion": "Sr 82%"}, {"frequency_cm-1": 191, "symmetry": "A1u", "allowed_in": "neither Raman nor infrared", "gruneisen_parameter": 1.73, "slope_cm-1_per_GPa": 2.7, "kinetic_energy_and_motion": "Sr 47%, Pt 43%"}, {"frequency_cm-1": 203, "symmetry": "Eg", "allowed_in": "Raman", "gruneisen_parameter": 3.52, "slope_cm-1_per_GPa": 5.9, "kinetic_energy_and_motion": "O 86%"}, {"frequency_cm-1": 215, "symmetry": "A2g", "allowed_in": "neither Raman nor infrared", "gruneisen_parameter": 2.77, "slope_cm-1_per_GPa": 4.9, "kinetic_energy_and_motion": "O 95%"}, {"frequency_cm-1": 219, "symmetry": "A2u", "allowed_in": "infrared", "gruneisen_parameter": 3.2, "slope_cm-1_per_GPa": 5.8, "kinetic_energy_and_motion": "Ni 65%, O 18%"}, {"frequency_cm-1": 222, "symmetry": "Eg", "allowed_in": "Raman", "gruneisen_parameter": 1.77, "slope_cm-1_per_GPa": 3.2, "kinetic_energy_and_motion": "O 50%, Sr 39%"}, {"frequency_cm-1": 229, "symmetry": "A2g", "allowed_in": "neither Raman nor infrared", "gruneisen_parameter": 1.78, "slope_cm-1_per_GPa": 3.4, "kinetic_energy_and_motion": "Ni 65%, Sr 34%"}, {"frequency_cm-1": 244, "symmetry": "A1g", "allowed_in": "Raman", "gruneisen_parameter": 2.43, "slope_cm-1_per_GPa": 4.9, "kinetic_energy_and_motion": "O 100%"}, {"frequency_cm-1": 286, "symmetry": "A2u", "allowed_in": "infrared", "gruneisen_parameter": 1.66, "slope_cm-1_per_GPa": 3.9, "kinetic_energy_and_motion": "O 96%"}, {"frequency_cm-1": 295, "symmetry": "A2g", "allowed_in": "neither Raman nor infrared", "gruneisen_parameter": 1.48, "slope_cm-1_per_GPa": 3.6, "kinetic_energy_and_motion": "O 99%"}, {"frequency_cm-1": 298, "symmetry": "Eu", "allowed_in": "infrared", "gruneisen_parameter": 1.38, "slope_cm-1_per_GPa": 3.4, "kinetic_energy_and_motion": "O 94%"}, {"frequency_cm-1": 315, "symmetry": "Eu", "allowed_in": "infrared", "gruneisen_parameter": 1.4, "slope_cm-1_per_GPa": 3.6, "kinetic_energy_and_motion": "O 94%"}, {"frequency_cm-1": 320, "symmetry": "A1u", "allowed_in": "neither Raman nor infrared", "gruneisen_parameter": 1.33, "slope_cm-1_per_GPa": 3.5, "kinetic_energy_and_motion": "O 99%"}, {"frequency_cm-1": 340, "symmetry": "Eg", "allowed_in": "Raman", "gruneisen_parameter": 1.27, "slope_cm-1_per_GPa": 3.5, "kinetic_energy_and_motion": "O 99%"}, {"frequency_cm-1": 358, "symmetry": "A2u", "allowed_in": "infrared", "gruneisen_parameter": 0.74, "slope_cm-1_per_GPa": 2.2, "kinetic_energy_and_motion": "O 78%, Pt 19%"}, {"frequency_cm-1": 366, "symmetry": "Eg", "allowed_in": "Raman", "gruneisen_parameter": 1.12, "slope_cm-1_per_GPa": 3.4, "kinetic_energy_and_motion": "O 98%"}, {"frequency_cm-1": 375, "symmetry": "Eu", "allowed_in": "infrared", "gruneisen_parameter": 1.06, "slope_cm-1_per_GPa": 3.3, "kinetic_energy_and_motion": "O 96%"}, {"frequency_cm-1": 390, "symmetry": "Eu", "allowed_in": "infrared", "gruneisen_parameter": 0.99, "slope_cm-1_per_GPa": 3.2, "kinetic_energy_and_motion": "O 93%"}, {"frequency_cm-1": 419, "symmetry": "A1g", "allowed_in": "Raman", "gruneisen_parameter": 1.11, "slope_cm-1_per_GPa": 3.8, "kinetic_energy_and_motion": "O 100%"}, {"frequency_cm-1": 463, "symmetry": "A1u", "allowed_in": "neither Raman nor infrared", "gruneisen_parameter": 0.97, "slope_cm-1_per_GPa": 3.7, "kinetic_energy_and_motion": "O 95%"}, {"frequency_cm-1": 535, "symmetry": "Eu", "allowed_in": "infrared", "gruneisen_parameter": 1.13, "slope_cm-1_per_GPa": 5.0, "kinetic_energy_and_motion": "O 88%; stretches Pt–O"}, {"frequency_cm-1": 535, "symmetry": "A2u", "allowed_in": "infrared", "gruneisen_parameter": 1.19, "slope_cm-1_per_GPa": 5.2, "kinetic_energy_and_motion": "O 86%; stretches Pt–O"}, {"frequency_cm-1": 568, "symmetry": "A1u", "allowed_in": "neither Raman nor infrared", "gruneisen_parameter": 1.07, "slope_cm-1_per_GPa": 5.0, "kinetic_energy_and_motion": "O 89%; stretches Pt–O"}, {"frequency_cm-1": 570, "symmetry": "Eu", "allowed_in": "infrared", "gruneisen_parameter": 1.09, "slope_cm-1_per_GPa": 5.1, "kinetic_energy_and_motion": "O 90%; stretches Pt–O"}, {"frequency_cm-1": 606, "symmetry": "Eg", "allowed_in": "Raman", "gruneisen_parameter": 0.97, "slope_cm-1_per_GPa": 4.8, "kinetic_energy_and_motion": "O 100%; stretches Pt–O"}, {"frequency_cm-1": 621, "symmetry": "Eg", "allowed_in": "Raman", "gruneisen_parameter": 0.93, "slope_cm-1_per_GPa": 4.8, "kinetic_energy_and_motion": "O 100%; stretches Pt–O"}, {"frequency_cm-1": 627, "symmetry": "A2g", "allowed_in": "neither Raman nor infrared", "gruneisen_parameter": 0.88, "slope_cm-1_per_GPa": 4.5, "kinetic_energy_and_motion": "O 100%; stretches Pt–O"}, {"frequency_cm-1": 636, "symmetry": "A1g", "allowed_in": "Raman", "gruneisen_parameter": 0.89, "slope_cm-1_per_GPa": 4.7, "kinetic_energy_and_motion": "O 100%; stretches Pt–O"}], "bulk_modulus_GPa": 121, "percent_change_of_axes_for_1_percent_of_volume": {"a": 0.36, "c": 0.28}}, "structure": {"cell": {"a": 9.589, "c": 11.201}, "sites": [["Sr", "18e", 0.3649, 0, 0.25], ["Ni", "6a", 0, 0, 0.25], ["Pt", "6b", 0, 0, 0], ["O", "36f", 0.0257, 0.1744, 0.3852]], "relaxed_in": "r²SCAN+U (U = 2.4 eV on Ni)", "starting_structure": "a calculated one from the Materials Project"}, "ground_state": {"method": "r²SCAN+U", "program": "dft", "energy_above_hull_meV_per_atom": 0, "magnetic_order": "ferromagnetic", "kind_of_order_is_decided_in_this_method": false}, "notes_on_the_results": {"notes": ["A separate calculation of its harmonic spectrum, by frozen waves, found no imaginary mode at its own wavevectors.", "The remaining notes are on the crystal's structure and ground state.", "The magnetic order is undecided, since the lowest states are too close to rank with confidence.", "The gap depends on the order: in r²SCAN+U and on the same k-points, another state, with opposed spins and no net moment, has a gap that is 0.13 eV wider."]}, "run_times": {"this_property": ["r²SCAN+U relaxation in a fixed cell, 5 runs (22 atoms, 128 k-points, spin-polarised): from 18 s (1 step) to 28 s (3 steps) on 16 vCPUs (AMD EPYC), summing to 1.9 min.", "r²SCAN+U finite-difference Γ-point phonons with their ground state, 3 runs (22 atoms, 32 k-points, spin-polarised): 2.8 to 3.1 min each on 16 vCPUs (AMD EPYC), summing to 9.0 min.", "Together these used 2.9 vCPU-hours."]}}